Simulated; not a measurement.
{"formula": "Ag2BeSnS4", "space_group": "I-42m", "property": "surface energy and band edges", "of": {"face": "(0 0 1)", "termination": "half a plane of Ag, with 2 S at 1.74 Å beneath it as cut"}, "method": {"name": "r²SCAN on a slab, with HSE06 for the band edges that are marked so", "program": "dft", "known_error": "In our tests on ten faces, ionisation energies were on average 0.4 eV off in HSE06 and 0.8 in r²SCAN, and up to 1.1 and 1.7 too low (MgO), and seven faces' affinities 0.3 and 0.4 eV off on average, and up to 0.9 and 1.2; the surface energy is untested."}, "notes": ["The cut leaves half of one plane on each side, and a face that ends in a whole plane can have very different values.", "The cut breaks 14.5 Ag–S (2.55 Å) bonds per nm², for the two new faces together.", "The slab is bare and stoichiometric. A learned potential (PET-OMat) chose its cut and starting positions, from which r²SCAN relaxed it, with its middle held. A reconstruction may have been missed.", "The values leave out spin–orbit coupling.", "The remaining notes are on the crystal's structure and ground state.", "r²SCAN puts Cu's and Ag's filled d levels too high, so such a compound's gap is typically 0.6 to 1.1 eV too narrow, and can close."], "structure": {"cell": {"a": 5.25, "c": 12.269}, "sites": [["Ag", "4d", 0, 0.5, 0.25], ["Be", "2a", 0, 0, 0], ["Sn", "2b", 0, 0, 0.5], ["S", "8i", 0.2258, 0.2258, 0.108]], "relaxed_in": "r²SCAN", "starting_structure": "a calculated one, made by putting other elements into a structure from the Materials Project or the Crystallography Open Database and relaxing it with the learned potential PET-OMat", "slab": {"atoms": 32, "thickness_A": 24.5, "surface_cell": {"a": 5.25, "b": 5.25, "gamma": 90.0}}}, "values": {"surface_energy_J_per_m2": 0.53, "ionisation_energy_eV": 4.82, "electron_affinity_eV": 4.03, "ionisation_energy_hse06_eV": 5.19, "electron_affinity_hse06_eV": 3.74, "gap_at_face_eV": 0.79, "tensile_surface_stress_averaged_over_directions_N_per_m": -0.9, "outer_atoms_move_out_from_slab_middle_A": {"Ag": -0.97}}, "ground_state": {"method": "r²SCAN", "program": "dft", "energy_above_hull_meV_per_atom": 36, "magnetic_order": "none"}, "run_times": {"this_property": ["The learned potential PET-OMat, first guess at the structure, which DFT may not use (8 atoms): 8 s on 4 vCPUs (AMD EPYC).", "The learned potential PET-OMat, screening and relaxations of candidate slabs, 3 runs (at most 128 atoms): from 74 s (1 face) to 6.9 min (12 faces) on 16 vCPUs (AMD EPYC), summing to 11 min.", "r²SCAN single point, 11 runs: from 14 s (32 atoms, 8 k-points, cell with vacuum) to 5.6 min (96 atoms, 36 k-points, cell with vacuum) on 16 vCPUs (AMD EPYC), summing to 13 min.", "r²SCAN single point, 4 runs: from 24 s (8 atoms, 198 k-points) to 44 s (16 atoms, 99 k-points) on 4 vCPUs (AMD EPYC), summing to 2.2 min.", "r²SCAN single point, 5 runs: from 10 s (8 atoms, 160 k-points) to 85 s (24 atoms, 16 k-points, cell with vacuum) on 4 vCPUs, summing to 3.6 min.", "r²SCAN relaxation in a fixed cell, 2 runs (24 atoms, cell with vacuum): 57 s (25 k-points, 5 steps) and 1.8 min (16 k-points, 7 steps) on 4 vCPUs (Intel Xeon).", "r²SCAN relaxation in a fixed cell, 4 runs (cell with vacuum): from 18 s (32 atoms, 25 k-points, 2 steps) to 61 s (48 atoms, 15 k-points, 7 steps) on 16 vCPUs (AMD EPYC), summing to 2.8 min.", "r²SCAN single point with band energies, 3 runs (cell with vacuum): from 45 s (32 atoms, 36 k-points, bands at 28 k-points) to 74 s (48 atoms, 18 k-points, bands at 22 k-points) on 16 vCPUs (AMD EPYC), summing to 2.8 min.", "r²SCAN single point with band energies, 2 runs (8 atoms, bands at 1 k-point): 6 s (75 k-points) and 9 s (147 k-points) on 4 vCPUs (AMD EPYC).", "HSE06 single point with band energies (8 atoms, 75 k-points, bands at 1 k-point): 13 s on 16 vCPUs (AMD EPYC).", "HSE06 single point, 3 runs (cell with vacuum): from 45 s (24 atoms, 9 k-points) to 1.8 min (32 atoms, 8 k-points) on 16 vCPUs (AMD EPYC), summing to 3.5 min.", "Together these used 9.4 vCPU-hours.", "These runs were for 5 cuts of its faces together."]}}